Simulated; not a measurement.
{"formula": "Nd2MgSnO6", "space_group": "P2_1/c", "property": "elastic stiffness", "method": {"name": "r²SCAN, from the stresses under strains of about 1% with the atoms relaxed, at 0 K", "program": "our DFT code", "known_error": "In our tests of r²SCAN on semiconductors and insulators without moments, the bulk modulus was typically 6% from the measured one (167 crystals), and the shear modulus 4%, mostly too high (57)."}, "notes": ["The constants are the independent ones, in Voigt's notation, with x along a and y in the plane of a and b.", "The first three moduli are a polycrystal's, as Hill's means of Reuss's and Voigt's bounds, and they give the sound speeds and the Debye temperature. The hydrostatic bulk modulus is a single crystal's, in the limit of zero pressure. The minimum conductivity is Cahill's estimate of what vibrations alone would carry in the same solid fully disordered, at high temperature, and isn't the crystal's.", "An elastically stable crystal can still have unstable vibrations.", "With 4f held in the core, any softening from those electrons' order or their response to a strain is left out. In our tests on 19 such crystals of trivalent lanthanides, eight of them elements, the bulk modulus was typically 4% from the measured one.", "The values leave out spin–orbit coupling.", "The remaining notes are on the crystal's structure and ground state.", "Nd is calculated as trivalent, with its 4f electrons held in the core, so their moment and levels are left out. Its PAW file is pslibrary's, regenerated with an added f projector that was set by agreement with VASP.", "The gap in r²SCAN is usually too narrow, but the 4f levels that are left out, above all Pr's and Tb's, can really lie inside a wide gap, and make the real one narrower still.", "The ground state's values with spin–orbit coupling are our DFT code's without it, plus the changes that VASP finds in r²SCAN, since our DFT code can't add it with our PAW files that hold 4f electrons in the core."], "values": {"bulk_modulus_GPa": 157, "shear_modulus_GPa": 79.5, "young_modulus_GPa": 204, "poisson_ratio": 0.28, "elastically_stable": true, "elastic_constants_GPa": {"C11": 270, "C12": 114, "C13": 107, "C22": 241, "C23": 110, "C33": 239, "C44": 104, "C55": 84.6, "C66": 74.4, "C15": 1.5, "C25": 1.3, "C35": -2.1, "C46": 3.6}, "density_g_per_cm3": 6.92, "hydrostatic_bulk_modulus_GPa": 156, "bulk_modulus_bounds_GPa": [156, 157], "shear_modulus_bounds_GPa": [78.4, 80.6], "universal_anisotropy_index": 0.14, "bulk_over_shear_modulus": 1.97, "young_moduli_along_x_y_z_GPa": [200, 172, 174], "linear_compressibilities_along_x_y_z_per_TPa": [1.84, 2.21, 2.35], "longitudinal_sound_speed_km_per_s": 6.16, "transverse_sound_speed_km_per_s": 3.39, "mean_sound_speed_km_per_s": 3.78, "debye_temperature_K": 483, "minimum_lattice_thermal_conductivity_W_per_m_K": 1.3}, "structure": {"cell": {"a": 5.538, "b": 5.748, "c": 9.663, "beta": 124.67}, "sites": [["Nd", "4e", 0.2337, 0.056, 0.7494], ["Mg", "2a", 0, 0, 0], ["Sn", "2d", 0.5, 0, 0.5], ["O", "4e", 0.1494, 0.2003, 0.4471], ["O", "4e", 0.2464, 0.7045, 0.4453], ["O", "4e", 0.3533, 0.0347, 0.2514]], "relaxed_in": "r²SCAN", "starting_structure": "a calculated one from the Open Quantum Materials Database"}, "ground_state": {"method": "r²SCAN", "program": "our DFT code", "energy_above_hull_meV_per_atom": 0, "magnetic_order_without_4f_moments": "none"}, "run_times": {"this_property": ["Our DFT code, r²SCAN relaxation in a fixed cell for the elastic constants, 9 runs (20 atoms, 72 k-points): from 11 s (1 step) to 27 s (4 steps) on 16 vCPUs (AMD EPYC), summing to 2.8 min."]}}